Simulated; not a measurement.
{"title": "On ScF₃(100) at its fivefold site, Ga(CH₃)₃ hands one CH₃ to one Sc atom, and leaves with one of the surface's halogen atoms", "sort": "barrier of a ligand exchange", "process": "A model of a step in thermal atomic layer etching. Materials and reagents are varied systematically, so this pair needn't be a known or workable etch.", "equation": "F* + Ga(CH₃)₃ → CH₃* + GaF(CH₃)₂", "notation": "A star marks what is bound to the surface. Each gas is the one written molecule, though some would condense or form dimers, as those of Al and Ga do strongly.", "surface": "ScF₃(100) at its fivefold site. The reacting atom is one of the top Sc atoms, chosen for its low coordination. It starts with 5 F as neighbours, of which no F is terminal. Only paths that hand the ligand to that atom were searched.", "series": [{"series": "On fluorides and fluorinated surfaces, Ga(CH₃)₃ hands one CH₃ to a metal atom, and leaves with one of the surface's halogen atoms", "what_changes": "the surface", "here": "ScF₃(100) at its fivefold site"}, {"series": "On ScF₃(100) at its fivefold site, a reagent hands one CH₃ to one Sc atom, and leaves with one of the surface's halogen atoms", "what_changes": "the reagent", "here": "Ga(CH₃)₃"}, {"series": "On ScF₃(100) at its fivefold site, M(CH₃)₃ hands one CH₃ to one Sc atom, and leaves with one of the surface's halogen atoms", "what_changes": "the central atom M", "here": "Ga"}, {"series": "On ScF₃(100) at its fivefold site, GaL₃ hands one L to one Sc atom, and leaves with one of the surface's halogen atoms", "what_changes": "the ligand L", "here": "CH₃"}], "method": {"slab": "The slab was cut from the crystal, at r²SCAN+rVV10's lattice, as a stoichiometric and nonpolar one whose ending the learned potential PET-MAD chose. Both its sides were relaxed in r²SCAN+rVV10 before its lowest atoms were held. For this record DFT relaxed all but the 35 held atoms of the slab's 120 (Sc₃₀F₉₀), in a periodic cell of 12.72 by 12.72 Å at 90° (1.62 nm²) that is 30 Å high.", "dft": "Plane-wave PAW DFT, with a cutoff of 570 eV (around which the plane waves fade out), the Γ point alone, Gaussian smearing of 0.02 eV and a dipole correction. Each gas is one molecule in a box, at the same cutoff. Structures were converged on r²SCAN+rVV10's own forces, to 0.03 eV/Å unless a doubt says otherwise, by our optimiser, in which a learned potential only chooses the next point. Each energy is then a single point with a search for lower electronic states, magnetic ones included. The values in HSE06-D3(BJ), rev-vdW-DF2, RPBE and ωB97M-V are such single points on r²SCAN+rVV10's structures, and not those methods' own minima or saddles. RPBE has no dispersion term, so can put a state that dispersion binds, as it does a large adsorbed molecule, far too high.", "search": "Paths were searched with the potential PET-MAD (PET-MAD-S 1.6, learned from r²SCAN without spin), with D3(BJ) added. From 48 choices of reacting atoms it relaxed 204 poses with the bonds half made, tried to climb from 39 of them to saddles, and drove the bonds from 20 other starts, and found 34 paths, repeats included. The choices were of these sorts: Ga goes to a bridging F of the same Sc atom; Ga goes to a terminal F that isn't bonded to that Sc atom. 4 of the lowest paths were then tried in DFT. The record gives one that runs downhill from the gas if there is one, and otherwise the lowest, preferring those without side reactions. Each saddle has a negative curvature in DFT, and was followed down on both sides. A lower path, or another reaction altogether, may exist. Any barrier between the gas and the path's start wasn't searched for in DFT. Where a path's products lie above its saddle, it was ranked mostly by their energy in the potential. The potential also searched for deeper bound states, from about 30 starts in which the ligand had already passed. In r²SCAN+rVV10, none had a rise to the products over 0.1 eV above the path's largest.", "zero_point_terms": "They are harmonic, from the vibrations of 15 atoms at and around the reacting bonds, with all the others held. None is given for a value whose free molecule isn't wholly among those atoms.", "warnings": "The optimiser's points go through the program's interface for dynamics, which can warn of a trajectory's energy whenever the search jumps to an unrelated structure. A real change of electronic state at a given structure shows against its single point, and is then listed as a doubt."}, "known_errors": ["This sort missed our check against the temperatures at which chlorosilanes begin to exchange Cl for F on fluoride powders, which tests only an order. Over 14 cases, the path's highest point over the free reagent in r²SCAN+rVV10 put 16 of 22 like pairs (73%) in the measured order, where the mark was 75% and chance gives 50%. No other reagent or sort of surface was tested. Si(CH₃)₄, which doesn't react, lay above SiCl₄ on 5 of the 5 fluorides that have both values, where the mark was 5 of 6. No single step's measured barrier was found.", "A search with twice the effort and another seed led DFT to a highest saddle or a product over 0.1 eV lower in 8 of 28 repeated cases (by up to 1.19 eV), and to another sort of outcome in 3. On bare oxides alone, it found a lower one in 4 of 7. A finer k-mesh changed 14 cases' energies by 0.003 eV on average (0.4% of their mean size), and by at most 0.01.", "Molecules and crystals passed our check of the changes between like cases, against measured or tabulated enthalpies, which include the vibrations that these energies lack. r²SCAN+rVV10's mean errors, with their shares of the enthalpies' mean size, were 0.17 eV (5%) for 19 sublimations of halides, 0.10 eV (9%) for 13 gaseous dimers and adducts, 0.31 eV (33%) for 9 gas reactions that each exchange two to four F for Cl (half of it from InF₃ alone) and 0.33 eV (35%) for 4 reactions that form gaseous acetylacetonates. In the first two groups its values mostly lie above the enthalpies. On r²SCAN+rVV10's structures the four shares were 4, 8, 50 and 52% in HSE06-D3(BJ); 11, 10, 39 and 46% in rev-vdW-DF2; 43, 42, 41 and 53% in RPBE; 4, 5, 35 and 24% in ωB97M-V.", "Energies are electronic ones, extrapolated to no smearing, with no zero-point, thermal or entropy terms and no spin–orbit coupling. They hold for this slab and coverage, and the slab's size wasn't varied for this case."], "doubts": ["Some of these results are doubtful; see the notes after them."], "reacting_bonds": {"site_and_mechanism": "Ga goes to a terminal F that isn't bonded to that Sc atom", "bonds_to_form": ["C130–Sc23", "Ga121–F115"], "bonds_to_break": ["Ga121–C130"]}, "outcome": "One saddle was found on the path. The step's largest rise is from the path's start to the products apart.", "values": [{"quantity": "barrier", "definition": "The energy of the saddle less that of the path's start.", "eV": {"r²SCAN+rVV10": 1.15, "HSE06-D3(BJ)": 1.23, "rev-vdW-DF2": 1.16, "RPBE": 1.29, "ωB97M-V": 1.11}, "agreement": "The slab's 4 methods with dispersion span 0.12 eV, or 10% of r²SCAN+rVV10's value.", "zero_point_term_to_add_eV": {"r²SCAN+rVV10": -0.05}}, {"quantity": "saddle's energy from the gas", "definition": "The energy of the saddle less that of the reactants apart. It's negative where the saddle lies below the gas's level.", "eV": {"r²SCAN+rVV10": -0.29, "HSE06-D3(BJ)": -0.05, "rev-vdW-DF2": 0.14, "RPBE": 1.34, "ωB97M-V": -0.26}, "agreement": "The slab's 4 methods with dispersion disagree on the sign, and span 0.43 eV, or 148% of r²SCAN+rVV10's value. RPBE, without dispersion, has the opposite sign to r²SCAN+rVV10."}, {"quantity": "reverse barrier", "definition": "The energy of the saddle less that of the path's end.", "eV": {"r²SCAN+rVV10": 0.15, "HSE06-D3(BJ)": 0.21, "rev-vdW-DF2": 0.15, "RPBE": 0.24, "ωB97M-V": 0.19}, "agreement": "The slab's 4 methods with dispersion span 0.06 eV, or 40% of r²SCAN+rVV10's value.", "zero_point_term_to_add_eV": {"r²SCAN+rVV10": 0.01}}, {"quantity": "largest rise", "definition": "Each method's own largest rise from one state to a later one, between the reactants and the products, among the states that it calculated. In r²SCAN+rVV10 it's from the path's start to the products apart.", "eV": {"r²SCAN+rVV10": 2.85, "HSE06-D3(BJ)": 2.8, "rev-vdW-DF2": 2.44, "RPBE": 1.59, "ωB97M-V": 2.79}, "agreement": "The slab's 4 methods with dispersion span 0.41 eV, or 14% of r²SCAN+rVV10's value."}, {"quantity": "adsorption energy", "definition": "The energy of the path's start less that of the reactants apart. It's negative where the gas binds. That state is a chemically bound adduct, with Ga121–F112 formed. Only places near the reacting sites were searched.", "eV": {"r²SCAN+rVV10": -1.44, "HSE06-D3(BJ)": -1.28, "rev-vdW-DF2": -1.02, "RPBE": 0.06, "ωB97M-V": -1.37}, "agreement": "The slab's 4 methods with dispersion agree on the sign, and span 0.42 eV, or 29% of r²SCAN+rVV10's value. RPBE, without dispersion, has the opposite sign to r²SCAN+rVV10."}, {"quantity": "reaction energy", "definition": "The energy of the products apart less that of the reactants apart. It's negative where the step releases energy. The surface after was relaxed from this path's end, and may not be in its lowest form.", "eV": {"r²SCAN+rVV10": 1.41, "HSE06-D3(BJ)": 1.53, "rev-vdW-DF2": 1.42, "RPBE": 1.59, "ωB97M-V": 1.41}, "agreement": "The slab's 4 methods with dispersion agree on the sign, and span 0.12 eV, or 9% of r²SCAN+rVV10's value. RPBE, without dispersion, has the same sign as r²SCAN+rVV10."}, {"quantity": "reaction energy before anything leaves", "definition": "The energy of the path's end less that of the reactants apart.", "eV": {"r²SCAN+rVV10": -0.43, "HSE06-D3(BJ)": -0.25, "rev-vdW-DF2": -0.01, "RPBE": 1.1, "ωB97M-V": -0.45}, "agreement": "The slab's 4 methods with dispersion agree on the sign, and span 0.44 eV, or 102% of r²SCAN+rVV10's value. RPBE, without dispersion, has the opposite sign to r²SCAN+rVV10."}, {"quantity": "desorption energy of what leaves", "definition": "The energy of the products apart less that of the path's end. It includes the surface's relaxation afterwards, and no barrier to it was searched for.", "eV": {"r²SCAN+rVV10": 1.85, "HSE06-D3(BJ)": 1.78, "rev-vdW-DF2": 1.43, "RPBE": 0.49, "ωB97M-V": 1.87}, "agreement": "The slab's 4 methods with dispersion agree on the sign, and span 0.44 eV, or 24% of r²SCAN+rVV10's value. RPBE, without dispersion, has the same sign as r²SCAN+rVV10."}], "notes": ["The potential also found a route to the products apart with no saddle, whose top it puts at +1.0 eV, so the gas may be able to leave without crossing this one.", "No rate is given, since the barrier or the vibrations that were calculated don't support one."], "states": {"about": "All of these are r²SCAN+rVV10's, unless a key names another method. An atom's number is its place in the cell, and a bonded neighbour is any atom within about 1.3 times the sum of the covalent radii, which at a saddle can be a mere contact. Energies count from the surface before the step, with any arriving gas far away. An imaginary wavenumber is from DFT's curvature along a direction that the optimiser's model gave, so its size is a lower limit. Stiff vibrations are the harmonic ones above 1300 cm⁻¹, of the atoms around the reacting bonds alone. A slab's gap and edges are those of the whole thin slab at its k-points, surface states and underside included, so they aren't the material's own. Where a molecule has no bound empty level, its LUMO is a state of its box. The dipole is the whole cell's, and is positive where its positive end is on top.", "in_order": [{"state": "the surface before the step", "is": "a minimum", "bonded_neighbours_Å": {"Sc23": "F70 1.92, F97 1.98, F98 1.99, F99 1.99, F92 1.99", "F115": "Sc30 1.83"}, "bader_charges_e": {"Sc23": 2.27, "F115": -0.69}, "gap_eV": {"r²SCAN+rVV10": 5.96, "HSE06-D3(BJ)": 7.66}, "band_edges_from_the_vacuum_eV": {"r²SCAN+rVV10": {"highest_filled": -10.08, "lowest_empty": -4.12}, "HSE06-D3(BJ)": {"highest_filled": -11.18, "lowest_empty": -3.52}}, "dipole_e_Å": 0.01}, {"state": "the arriving gas", "is": "a molecule of GaC₃H₉", "lengths_Å": {"Ga121–C130": 1.96}, "stiff_vibrations_per_cm": [1450, 1454, 3022, 3090, 3118], "bonded_neighbours_Å": {"Ga121": "C122 1.96, C130 1.96, C126 1.96", "C130": "H132 1.09, H131 1.09, H133 1.09, Ga121 1.96"}, "bader_charges_e": {"Ga121": 1.31, "C130": -0.41}, "homo_lumo_gap_eV": {"r²SCAN+rVV10": 5.43, "HSE06-D3(BJ)": 6.16}}, {"state": "the path's start", "is": "a minimum", "energy_eV": -1.44, "lengths_Å": {"C130–Sc23": 2.72, "Ga121–F115": 3.55, "Ga121–C130": 2.02}, "stiff_vibrations_per_cm": [1450, 1453, 3001, 3125, 3143], "bonded_neighbours_Å": {"Sc23": "F70 1.97, F97 1.99, F98 2.00, F92 2.02, F99 2.04, H133 2.28, C130 2.72", "F115": "Sc30 1.85", "Ga121": "C126 1.95, C122 2.02, C130 2.02, F112 2.08", "C130": "H132 1.09, H133 1.09, H131 1.10, Ga121 2.02, Sc23 2.72"}, "bader_charges_e": {"Sc23": 2.26, "F115": -0.71, "Ga121": 1.44, "C130": -0.44, "sum over the atoms from the gas": 0.11}, "gap_eV": {"r²SCAN+rVV10": 3.36, "HSE06-D3(BJ)": 4.57}, "dipole_e_Å": 0.43, "other_bonds_since_the_reactants": "Sc21–C122, Sc23–H133 and F112–Ga121 formed"}, {"state": "the saddle", "is": "a saddle", "energy_eV": -0.29, "lengths_Å": {"C130–Sc23": 2.26, "Ga121–F115": 2.08, "Ga121–C130": 2.72}, "angles_deg": {"Ga121–C130–Sc23": 108, "C130–Ga121–F115": 80}, "imaginary_wavenumber_per_cm": 85, "stiff_vibrations_per_cm": [1425, 1458, 2895, 3059, 3118], "bonded_neighbours_Å": {"Sc23": "F97 2.03, F98 2.03, F99 2.05, F92 2.06, F70 2.07, H133 2.26, C130 2.26", "F115": "Sc30 1.98, Ga121 2.08", "Ga121": "C126 1.94, C122 2.00, F112 2.07, F115 2.08", "C130": "H132 1.09, H131 1.09, H133 1.11, Sc23 2.26"}, "bader_charges_e": {"Sc23": 2.21, "F115": -0.77, "Ga121": 1.57, "C130": -0.56}, "gap_eV": {"r²SCAN+rVV10": 3.01, "HSE06-D3(BJ)": 4.22}, "dipole_e_Å": 0.8, "other_bonds_since_the_reactants": "Sc21–C122, Sc23–H133 and F112–Ga121 formed"}, {"state": "the path's end", "is": "a minimum", "energy_eV": -0.43, "lengths_Å": {"C130–Sc23": 2.19, "Ga121–F115": 2.0, "Ga121–C130": 3.5}, "stiff_vibrations_per_cm": [1425, 1434, 2981, 3047, 3077], "bonded_neighbours_Å": {"Sc23": "F97 2.02, F98 2.03, F99 2.08, F92 2.08, F70 2.12, C130 2.19", "F115": "Ga121 2.00, Sc30 2.03", "Ga121": "C126 1.93, C122 1.97, F112 2.00, F115 2.00", "C130": "H132 1.10, H131 1.10, H133 1.10, Sc23 2.19"}, "bader_charges_e": {"Sc23": 2.18, "F115": -0.78, "Ga121": 1.59, "C130": -0.51}, "gap_eV": {"r²SCAN+rVV10": 2.34, "HSE06-D3(BJ)": 3.61}, "dipole_e_Å": 0.91, "other_bonds_since_the_reactants": "Sc21–C122 and F112–Ga121 formed"}, {"state": "the surface after the step", "is": "a minimum", "lengths_Å": {"C130–Sc23": 2.54}, "stiff_vibrations_per_cm": [1434, 1439, 2931, 2970, 3062], "bonded_neighbours_Å": {"Sc23": "F70 1.99, F97 2.00, F99 2.00, F92 2.05, F98 2.09, C130 2.54", "C130": "H132 1.10, H133 1.10, H131 1.11, Sc30 2.34, Sc23 2.54"}, "bader_charges_e": {"Sc23": 2.24, "C130": -0.59}, "gap_eV": {"r²SCAN+rVV10": 3.84, "HSE06-D3(BJ)": 5.12}, "band_edges_from_the_vacuum_eV": {"r²SCAN+rVV10": {"highest_filled": -7.5, "lowest_empty": -3.66}, "HSE06-D3(BJ)": {"highest_filled": -8.15, "lowest_empty": -3.03}}, "dipole_e_Å": 0.43, "other_bonds_since_the_reactants": "Sc30–C130 formed"}, {"state": "the leaving gas", "is": "a molecule of GaC₂H₆F", "lengths_Å": {"Ga121–F115": 1.77}, "bonded_neighbours_Å": {"F115": "Ga121 1.77", "Ga121": "F115 1.77, C122 1.94, C126 1.94"}, "bader_charges_e": {"F115": -0.76, "Ga121": 1.49}, "homo_lumo_gap_eV": {"r²SCAN+rVV10": 5.87, "HSE06-D3(BJ)": 6.65}}]}, "structures": {"about": "Positions in Å of the reacting groups and the atoms that hold them, with the vacuum along +z. The minima and saddles are r²SCAN+rVV10's. The slab is periodic in its plane, so two bonded atoms may be printed a cell apart.", "the path's start": "Sc21 11.43 -3.78 16.00; Sc23 8.94 1.24 15.98; Sc30 12.74 0.02 16.23; F70 8.76 1.46 14.03; F92 10.86 0.67 15.71; F97 9.56 3.11 16.28; F98 7.06 1.86 16.30; F99 8.23 -0.66 15.82; F112 7.86 -2.39 18.11; F115 12.34 -0.14 18.02; Ga121 9.39 -1.66 19.30; C122 10.79 -2.91 18.56; H123 11.30 -2.32 17.79; H124 11.53 -3.22 19.30; H125 10.25 -3.79 18.20; C126 8.68 -1.95 21.09; H127 8.56 -3.01 21.30; H128 9.36 -1.53 21.85; H129 7.71 -1.46 21.21; C130 9.29 0.17 18.46; H131 8.23 0.30 18.18; H132 9.61 0.98 19.11; H133 9.99 0.08 17.63", "the saddle": "Sc21 11.43 -3.83 15.89; Sc23 8.92 1.23 16.04; Sc30 12.65 -0.02 16.22; F70 8.80 1.43 13.98; F92 10.86 0.65 15.68; F97 9.56 3.16 16.09; F98 7.00 1.88 16.16; F99 8.19 -0.66 15.67; F112 8.42 -2.06 17.99; F115 11.86 -0.38 17.99; Ga121 10.23 -1.42 18.77; C122 11.11 -3.17 18.43; H123 12.11 -3.10 17.98; H124 11.32 -3.57 19.43; H125 10.46 -3.93 17.99; C126 9.94 -0.87 20.61; H127 10.26 -1.69 21.26; H128 10.53 0.02 20.85; H129 8.89 -0.65 20.80; C130 9.07 0.99 18.28; H131 8.31 0.50 18.88; H132 9.94 1.20 18.91; H133 8.65 2.01 18.14", "the path's end": "Sc21 11.47 -3.87 15.86; Sc23 8.88 1.30 16.07; Sc30 12.62 -0.06 16.24; F70 8.82 1.44 13.95; F92 10.83 0.65 15.79; F97 9.54 3.21 16.06; F98 6.95 1.92 16.03; F99 8.22 -0.64 15.74; F112 8.71 -2.10 17.97; F115 11.74 -0.62 17.98; Ga121 10.46 -1.84 18.90; C122 11.32 -3.56 18.51; H123 12.31 -3.47 18.03; H124 11.57 -4.02 19.47; H125 10.67 -4.31 18.04; C126 10.04 -1.00 20.59; H127 10.28 -1.69 21.40; H128 10.63 -0.09 20.71; H129 8.99 -0.74 20.64; C130 8.88 1.21 18.26; H131 8.24 0.44 18.70; H132 9.86 1.17 18.75; H133 8.44 2.18 18.56"}, "notes_on_the_results": {"doubts": ["DFT also converged a saddle 0.69 eV lower, on a proposed path that it didn't follow. That may belong to only a part of the step or lead to a poorer product, or the barrier may be that much lower."]}, "run_times": ["search for a molecule's low forms with the learned potential OrbMol-v2, 2 runs (10 to 13 atoms): 24 to 27 s each on 8 vCPUs (AMD EPYC).", "search for the step's paths with the learned potential PET-MAD and D3(BJ) (133 atoms): 3,887 s on 16 vCPUs (Intel Xeon).", "r²SCAN+rVV10 relaxation, with the learned potential PET-MAD choosing the steps, 12 runs (120 to 133 atoms): 62 to 681 s each on 16 vCPUs (AMD EPYC, AMD EPYC 9755, Intel Xeon).", "r²SCAN+rVV10 single point, with a search for lower electronic states, 15 runs (120 to 133 atoms): 87 to 346 s each on 16 vCPUs (AMD EPYC, AMD EPYC 9755, Intel Xeon, Intel Xeon 6975P-C).", "r²SCAN+rVV10 relaxation of a molecule in the DFT code, with the learned potential PET-MAD choosing the steps, 3 runs (10 to 13 atoms): 33 to 54 s each on 8 vCPUs (AMD EPYC, Intel Xeon).", "r²SCAN+rVV10 single point of a molecule in the DFT code, with a search for lower electronic states, 5 runs (10 to 13 atoms): 32 to 49 s each on 8 vCPUs (AMD EPYC).", "r²SCAN+rVV10 search for saddles and their ends in the DFT code, with the learned potential PET-MAD choosing the steps (133 atoms): 1,441 s on 16 vCPUs (AMD EPYC).", "rev-vdW-DF2 single point of a molecule in the DFT code, with a search for lower electronic states, 4 runs (10 to 13 atoms): 23 to 52 s each on 8 vCPUs (AMD EPYC, Intel Xeon).", "RPBE single point of a molecule in the DFT code, with a search for lower electronic states, 4 runs (10 to 13 atoms): 14 to 22 s each on 8 vCPUs (AMD EPYC, AMD EPYC 9755).", "HSE06-D3(BJ) single point of a molecule in the DFT code, with a search for lower electronic states, 3 runs (10 to 13 atoms): 41 to 80 s each on 8 vCPUs (AMD EPYC, Intel Xeon).", "ωB97M-V single point of a molecule in the DFT code, with a search for lower electronic states, 2 runs (10 to 13 atoms): 85 to 187 s each on 8 vCPUs (AMD EPYC, Intel Xeon).", "rev-vdW-DF2 single point, with a search for lower electronic states, 3 runs (120 to 123 atoms): 55 to 151 s each on 16 vCPUs (AMD EPYC, AMD EPYC 9755).", "RPBE single point, with a search for lower electronic states, 3 runs (120 to 123 atoms): 38 to 135 s each on 16 vCPUs (AMD EPYC, AMD EPYC 9755, Intel Xeon).", "HSE06-D3(BJ) single point, with a search for lower electronic states (120 atoms): 1,115 s on 16 vCPUs (Intel Xeon).", "ωB97M-V single point, with a search for lower electronic states (120 atoms): 3,091 s on 16 vCPUs (Intel Xeon).", "rev-vdW-DF2 single points on 4 structures in the DFT code, with a search for lower electronic states (133 atoms): 278 s on 16 vCPUs (AMD EPYC).", "RPBE single points on 4 structures in the DFT code, with a search for lower electronic states (133 atoms): 811 s on 16 vCPUs (Intel Xeon).", "HSE06-D3(BJ) single points on 4 structures in the DFT code, with a search for lower electronic states (133 atoms): 82 s on one H100.", "ωB97M-V single points on 4 structures in the DFT code, with a search for lower electronic states (133 atoms): 200 s on one H100.", "r²SCAN+rVV10 force constants by finite differences in the DFT code, 5 runs (120 to 133 atoms): 1,171 to 3,016 s each on 16 vCPUs (AMD EPYC, Intel Xeon).", "r²SCAN+rVV10 force constants by finite differences in the DFT code, 2 runs (10 to 13 atoms): 141 to 622 s each on 8 vCPUs (AMD EPYC 9755, Intel Xeon).", "search for bound states with the learned potential PET-MAD and D3(BJ) (133 atoms): 493 s on 16 vCPUs (Intel Xeon).", "search for low forms with the learned potential PET-MAD and D3(BJ), 2 runs (116 to 123 atoms): 1,064 to 2,608 s each on 16 vCPUs (AMD EPYC, Intel Xeon).", "search for low forms with the learned potential PET-MAD and D3(BJ), 2 runs (116 to 120 atoms): 1,873 to 3,007 s each on 32 vCPUs (AMD EPYC).", "HSE06-D3(BJ) single point, with a search for lower electronic states, 2 runs (120 to 123 atoms): 21 to 24 s each on one H100.", "ωB97M-V single point, with a search for lower electronic states (120 atoms): 54 s on one H200.", "ωB97M-V single point, with a search for lower electronic states (123 atoms): 57 s on one H100.", "r²SCAN+rVV10 relaxation of a molecule in the DFT code, with the learned potential OrbMol-v2 choosing the steps, 2 runs (10 to 13 atoms): 18 to 20 s each on 16 vCPUs (AMD EPYC).", "HSE06-D3(BJ) single point of a molecule in the DFT code, with a search for lower electronic states (13 atoms): 14 s on one H200.", "ωB97M-V single point of a molecule in the DFT code, with a search for lower electronic states, 2 runs (10 to 13 atoms): 19 to 20 s each on one H200.", "a run of the DFT code that needed more memory (10 atoms): 65 s on 8 vCPUs (AMD EPYC)."]}